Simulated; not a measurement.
{"material": "amorphous Ta₀.₆Zr₀.₄O₂.₃ on GaN", "family": "amorphous insulators on GaN and silicon carbide", "design": {"channel": "GaN", "host": "Ta", "guest": "Zr", "share": 0.4, "nitrogen": 0}, "what": "one cell of amorphous Ta₀.₆Zr₀.₄O₂.₃", "formula": "Ta18Zr12O69", "method": "Quenched from the melt with the learned potential PET-MAD, which also gave the vibrations, and relaxed with its cell in r²SCAN (our DFT code). The gap with vibrations is from one snapshot, so its difference from the gap at rest is noisy. A gap is at Γ. It passes over one filled level for every 20 anions, and up to as many empty ones that are spread over fewer than ten atoms. The optical permittivity is from r²SCAN in VASP.", "check_against_measurements": {"summary": "Barriers for holes were compared with 18 photoemission values from three groups, mostly of simple oxides on GaN. A change of insulator within one group's values was 0.63 eV off, against 1.03 eV for predicting no change, but among the metal oxides alone it was hardly better than predicting no change. Barriers for electrons failed the same check (1.6 eV off, no better than no change), and oxynitrides, the interface's own dipole and the other properties are unchecked.", "properties": {"barrier for holes": {"bar": "missed, with an error in a change of 0.63 eV, where 0.5 was allowed and predicting no change gives 1.03", "least_change_taken_as_resolved": "0.65 eV"}}, "failed": {"barrier for electrons": "an error in a change of 1.63 eV, against a bar of 0.50 and 1.60 for predicting no change"}}, "known_limit": "Against 12 measured cases on GaN and SiC, ten of this method's conduction edges were within about 0.8 eV, as often high as low. MgO's was about 3 eV too low, and that of an oxide of Al and Ti 1.5 eV too high. So a change in the barrier for electrons between insulators was no better than predicting none.", "caveats": ["By our own rule, a cell is partly crystallised if its cations' strongest Bragg peak is over half a perfect crystal's. Glassy ones have 0.15 to 0.4 of it, and some lie between.", "The hybrid's gaps of these glasses can miss those of real films by about 2 eV either way. Silica's is 9.9 eV against a measured 8.9 (Afanas'ev and Stesmans, 2000), and MgO's barriers on GaN are 2.3 eV for holes and 0.1 for electrons, against a measured 1.2 and 2.8 (Supardan and colleagues, 2019)."], "quench_ps": 13.8, "partly_crystallised": false, "density_g_cm3": 6.349, "optical_permittivity_zz": 3.972, "gap_ev": {"r2scan": 4.155, "hse06": 5.245, "dielectric_dependent_pbe0": 6.031, "dielectric_dependent_pbe0_with_vibrations": 5.671}, "cations": {"Ta": {"anions_around": 5.722, "median_bond_angstrom": 1.964}, "Zr": {"anions_around": 6.333, "median_bond_angstrom": 2.129}}, "largest_force_left_ev_angstrom": 0.039, "structure_from_learned_potential": {"lattice_angstrom": [[11.26, 0.0, 0.0], [0.0, 11.26, 0.0], [0.0, 0.0, 11.26]], "sites_fractional": [["Ta", 0.8228, 0.9654, 0.583], ["Ta", 0.4282, 0.8112, 0.2096], ["Ta", 0.8277, 0.765, 0.9898], ["Zr", 0.9282, 0.5625, 0.234], ["Zr", 0.9614, 0.8923, 0.264], ["O", 0.8027, 0.3357, 0.4901], ["O", 0.1348, 0.764, 0.4605], ["Ta", 0.5124, 0.2281, 0.2535], ["O", 0.8565, 0.805, 0.6228], ["O", 0.4159, 0.081, 0.717], ["O", 0.1446, 0.287, 0.2513], ["O", 0.591, 0.5443, 0.946], ["O", 0.8559, 0.6378, 0.0831], ["Ta", 0.0552, 0.9956, 0.9732], ["O", 0.2436, 0.1554, 0.4098], ["O", 0.4951, 0.4521, 0.7104], ["O", 0.2824, 0.3985, 0.7651], ["O", 0.099, 0.6583, 0.9163], ["O", 0.5104, 0.6515, 0.2315], ["O", 0.7534, 0.3667, 0.0078], ["O", 0.76, 0.0992, 0.0407], ["O", 0.1801, 0.9651, 0.8731], ["Ta", 0.0075, 0.6295, 0.7784], ["O", 0.4906, 0.6854, 0.7642], ["Zr", 0.299, 0.8054, 0.5481], ["O", 0.9585, 0.3058, 0.6585], ["Zr", 0.2022, 0.5741, 0.029], ["Zr", 0.1895, 0.6602, 0.313], ["O", 0.2549, 0.4932, 0.3104], ["O", 0.228, 0.3947, 0.0176], ["O", 0.0577, 0.4891, 0.1279], ["O", 0.9592, 0.11, 0.9087], ["O", 0.4439, 0.7852, 0.04], ["O", 0.5858, 0.5133, 0.4561], ["O", 0.9332, 0.25, 0.1389], ["Zr", 0.2165, 0.0809, 0.2247], ["Zr", 0.5177, 0.0521, 0.5448], ["O", 0.9374, 0.5731, 0.604], ["O", 0.781, 0.2514, 0.8242], ["O", 0.5712, 0.8908, 0.2298], ["Zr", 0.5592, 0.3679, 0.5595], ["O", 0.8213, 0.0677, 0.7096], ["O", 0.6621, 0.9533, 0.5413], ["O", 0.7065, 0.3959, 0.6829], ["Ta", 0.2589, 0.014, 0.7308], ["Ta", 0.5249, 0.6922, 0.9262], ["Zr", 0.1029, 0.3048, 0.7764], ["O", 0.3468, 0.5973, 0.9098], ["Ta", 0.5963, 0.5273, 0.2918], ["O", 0.4342, 0.9055, 0.5113], ["O", 0.7527, 0.5649, 0.2767], ["Ta", 0.0997, 0.314, 0.0915], ["O", 0.5186, 0.2805, 0.8722], ["O", 0.92, 0.3903, 0.3215], ["O", 0.5494, 0.1166, 0.1406], ["O", 0.215, 0.9684, 0.5689], ["O", 0.1491, 0.1467, 0.062], ["Zr", 0.6562, 0.3922, 0.8605], ["Zr", 0.6996, 0.0218, 0.1875], ["O", 0.52, 0.1255, 0.3871], ["O", 0.8907, 0.7929, 0.3957], ["O", 0.9536, 0.8659, 0.9369], ["O", 0.3387, 0.7561, 0.3588], ["O", 0.0361, 0.7195, 0.2249], ["O", 0.9837, 0.9752, 0.5245], ["Ta", 0.8516, 0.2248, 0.3508], ["O", 0.8189, 0.8748, 0.1356], ["Ta", 0.8483, 0.2287, 0.9889], ["O", 0.8593, 0.6615, 0.8489], ["O", 0.0189, 0.5794, 0.4013], ["O", 0.7026, 0.2141, 0.2791], ["O", 0.318, 0.8607, 0.7249], ["O", 0.2549, 0.1853, 0.8321], ["O", 0.0716, 0.7449, 0.6777], ["O", 0.0088, 0.217, 0.4391], ["O", 0.3036, 0.627, 0.6137], ["O", 0.1633, 0.3792, 0.4986], ["O", 0.561, 0.3889, 0.2056], ["Ta", 0.2672, 0.3373, 0.3716], ["Ta", 0.1056, 0.0907, 0.4949], ["Ta", 0.3907, 0.261, 0.7677], ["O", 0.0119, 0.3182, 0.9319], ["O", 0.6268, 0.2021, 0.6082], ["O", 0.3295, 0.9498, 0.2033], ["O", 0.2669, 0.6829, 0.1499], ["O", 0.8583, 0.0504, 0.2866], ["O", 0.8126, 0.1282, 0.4966], ["O", 0.0803, 0.948, 0.1315], ["Ta", 0.977, 0.7226, 0.5254], ["Ta", 0.7943, 0.2376, 0.6473], ["O", 0.411, 0.2683, 0.6033], ["Ta", 0.369, 0.5579, 0.7448], ["O", 0.6665, 0.7841, 0.9421], ["Zr", 0.9829, 0.417, 0.4968], ["O", 0.1328, 0.1441, 0.6606], ["O", 0.3482, 0.2237, 0.223], ["O", 0.4351, 0.3456, 0.3998], ["O", 0.0763, 0.4796, 0.7607], ["O", 0.1001, 0.9996, 0.3392]]}, "structure_after_r2scan": {"lattice_angstrom": [[11.494, -0.125, -0.108], [-0.125, 10.84, -0.264], [-0.108, -0.264, 11.46]], "sites_fractional": [["Ta", 0.8219, 0.9568, 0.5776], ["Ta", 0.4239, 0.815, 0.216], ["Ta", 0.8237, 0.7508, 0.9884], ["Zr", 0.9228, 0.5503, 0.2297], ["Zr", 0.9534, 0.8877, 0.2551], ["O", 0.8129, 0.34, 0.4974], ["O", 0.1391, 0.758, 0.4671], ["Ta", 0.5052, 0.2212, 0.2631], ["O", 0.8496, 0.7942, 0.6211], ["O", 0.4177, 0.0731, 0.7223], ["O", 0.1453, 0.283, 0.2419], ["O", 0.5798, 0.546, 0.9521], ["O", 0.8542, 0.6215, 0.0792], ["Ta", 0.054, 0.993, 0.972], ["O", 0.2353, 0.1571, 0.4054], ["O", 0.4936, 0.4482, 0.7135], ["O", 0.2883, 0.3941, 0.7528], ["O", 0.0927, 0.6714, 0.919], ["O", 0.5055, 0.6548, 0.2492], ["O", 0.7522, 0.3723, 0.0078], ["O", 0.7526, 0.1045, 0.0408], ["O", 0.1609, 0.9651, 0.8572], ["Ta", 0.0061, 0.6371, 0.7766], ["O", 0.4917, 0.6885, 0.7667], ["Zr", 0.3055, 0.801, 0.5467], ["O", 0.9636, 0.3096, 0.6601], ["Zr", 0.201, 0.5836, 0.017], ["Zr", 0.1824, 0.6633, 0.3066], ["O", 0.2524, 0.4988, 0.3104], ["O", 0.2215, 0.3971, 0.9982], ["O", 0.0696, 0.4945, 0.1317], ["O", 0.9475, 0.0957, 0.9147], ["O", 0.4458, 0.7857, 0.0495], ["O", 0.599, 0.5164, 0.4635], ["O", 0.9398, 0.2658, 0.1183], ["Zr", 0.2035, 0.0793, 0.2255], ["Zr", 0.518, 0.0524, 0.5479], ["O", 0.949, 0.5743, 0.6046], ["O", 0.7873, 0.2594, 0.8213], ["O", 0.567, 0.8975, 0.2374], ["Zr", 0.5664, 0.3714, 0.5637], ["O", 0.8188, 0.0674, 0.7047], ["O", 0.6654, 0.9542, 0.5348], ["O", 0.7077, 0.4015, 0.6872], ["Ta", 0.2557, 0.0155, 0.7294], ["Ta", 0.5216, 0.6981, 0.9286], ["Zr", 0.1134, 0.3104, 0.7772], ["O", 0.3397, 0.6071, 0.9015], ["Ta", 0.6014, 0.5359, 0.3036], ["O", 0.451, 0.8865, 0.5259], ["O", 0.755, 0.5745, 0.2789], ["Ta", 0.102, 0.3167, 0.0832], ["O", 0.5291, 0.2779, 0.8664], ["O", 0.9163, 0.38, 0.3198], ["O", 0.545, 0.1149, 0.1424], ["O", 0.2338, 0.9784, 0.561], ["O", 0.149, 0.1412, 0.0544], ["Zr", 0.6618, 0.3999, 0.8622], ["Zr", 0.6954, 0.0237, 0.1832], ["O", 0.502, 0.1163, 0.3904], ["O", 0.894, 0.8119, 0.4034], ["O", 0.9466, 0.8545, 0.9445], ["O", 0.329, 0.7663, 0.3561], ["O", 0.0248, 0.7169, 0.2269], ["O", 0.9961, 0.9636, 0.547], ["Ta", 0.8469, 0.2188, 0.3605], ["O", 0.8098, 0.8665, 0.1347], ["Ta", 0.8451, 0.229, 0.9824], ["O", 0.8561, 0.6437, 0.8458], ["O", 0.0066, 0.5826, 0.3988], ["O", 0.6945, 0.2009, 0.2952], ["O", 0.307, 0.8542, 0.7232], ["O", 0.2652, 0.1848, 0.8312], ["O", 0.0646, 0.7605, 0.6839], ["O", 0.0105, 0.2135, 0.4398], ["O", 0.3101, 0.619, 0.605], ["O", 0.1653, 0.3869, 0.4946], ["O", 0.564, 0.3864, 0.2244], ["Ta", 0.2664, 0.3402, 0.3704], ["Ta", 0.1055, 0.0857, 0.4957], ["Ta", 0.4013, 0.2585, 0.7637], ["O", 0.0164, 0.3136, 0.9215], ["O", 0.641, 0.2032, 0.5902], ["O", 0.3263, 0.956, 0.2074], ["O", 0.2621, 0.6907, 0.1493], ["O", 0.8615, 0.0566, 0.2751], ["O", 0.8255, 0.1213, 0.4978], ["O", 0.0742, 0.9484, 0.132], ["Ta", 0.9815, 0.7316, 0.5258], ["Ta", 0.8028, 0.2417, 0.6489], ["O", 0.4302, 0.2476, 0.6021], ["Ta", 0.3684, 0.5605, 0.7396], ["O", 0.6667, 0.7853, 0.9422], ["Zr", 0.9897, 0.4176, 0.4961], ["O", 0.1359, 0.1497, 0.6602], ["O", 0.3458, 0.2248, 0.227], ["O", 0.4276, 0.3533, 0.4111], ["O", 0.092, 0.4922, 0.7609], ["O", 0.0921, 0.989, 0.3428]]}, "run_times": ["r²SCAN and HSE06 on the channel's crystal in our DFT code (4 atoms): 11 s on 16 vCPUs (Intel Xeon).", "melt, quench and vibrations of the glass with PET-MAD, 6 runs (99 atoms): 1,758 to 2,033 s each on 4 vCPUs (AMD EPYC).", "r²SCAN relaxation of the glass in our DFT code, 6 runs (99 atoms): 160 to 727 s each on 16 vCPUs (AMD EPYC, Intel Xeon).", "levels of the glass in our DFT code, once with HSE06 and twice with dielectric-dependent PBE0, 6 runs (99 atoms): 276 to 419 s each on 16 vCPUs (AMD EPYC, Intel Xeon).", "melt and quench of the insulator on the channel with PET-MAD, 10 runs (276 atoms): 641 to 2,430 s each on 16 vCPUs (AMD EPYC, Intel Xeon).", "r²SCAN relaxation of the stack in our DFT code, 10 runs (366 atoms): 401 to 591 s each on 16 vCPUs (AMD EPYC, Intel Xeon)."]}